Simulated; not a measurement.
{"formula": "Sr2CoRhO5", "space_group": "Cmc2_1", "property": "band gap", "method": {"name": "HSE06, without phonons or spin–orbit coupling", "program": "dft", "known_error": "In our tests on 44 magnetic insulators of 3d metals, HSE06 missed the measured gap, mostly an edge of absorption, by 0.7 eV on average, and was usually too wide."}, "notes": ["Whether the gap is direct is judged in the zone of the magnetic cell, which is twice as large as the crystal's primitive cell and folds its bands.", "The remaining notes are on the crystal's structure and ground state.", "r²SCAN+U can choose the wrong magnetic order, or give one to a crystal that really has none."], "values": {"band_gap_eV": 2.18, "gap_type": "direct", "least_direct_gap_eV": 2.18, "sizes_of_the_largest_moments_within_atomic_spheres_μB": {"Co": 2.8, "O": 0.32}}, "structure": {"cell": {"a": 3.314, "b": 13.695, "c": 10.189}, "sites": [["Sr", "4a", 0, 0.1104, 0], ["Sr", "4a", 0, 0.1426, 0.3706], ["Co", "4a", 0, 0.4617, 0.2268], ["Rh", "4a", 0, 0.2086, 0.6589], ["O", "4a", 0, 0.0587, 0.6384], ["O", "4a", 0, 0.2847, 0.0341], ["O", "4a", 0, 0.3158, 0.2834], ["O", "4a", 0, 0.3626, 0.6783], ["O", "4a", 0, 0.5027, 0.3919]], "relaxed_in": "r²SCAN+U (U = 2.3 eV on Co)", "starting_structure": "a calculated one from the Alexandria database"}, "ground_state": {"method": "r²SCAN+U", "program": "dft", "energy_above_hull_meV_per_atom": 59, "band_gap_eV": 0.91, "magnetic_order": "antiferromagnetic"}, "run_times": {"this_property": ["HSE06 single point with band energies (36 atoms, 20 k-points, bands at 8 k-points, spin-polarised): 1.9 min on 32 vCPUs (AMD EPYC)."]}}